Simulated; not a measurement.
{"subject": "Diffusion of one Cu adatom on Ti(0001) under 3% of biaxial tension", "series": ["Adatoms on Ti(0001) under 3% of biaxial tension, in which the adatom changes", "Cu adatoms on Ti(0001), under strain, in which the biaxial strain changes"], "substrate": "The cell has Ti₆₄ and one adatom, in 11.95 × 11.95 Å at 60°, and is 22.2 Å high. It was cut from the hcp crystal (a = 2.901 Å in PBEsol, and r²SCAN+rVV10's c/a of 1.580), with close-packed rows along x, and its lowest 32 atoms are held. In PBEsol the slab's moments of over 0.3 μB are of both signs. The clean slab was relaxed in each semilocal method, also from one random shake, which found nothing lower by over 0.02 eV. No other reconstruction was tried, whatever the real face does.", "method": {"PBEsol": "Plane-wave PAW in the DFT code, with a cutoff of 420 eV (the middle of a smooth one), 3 × 3 k-points centred on Γ, Gaussian smearing of 0.15 eV extrapolated to zero, and a dipole correction. Spin is collinear, with a free moment. Each site and saddle is converged to 0.03 eV/Å on DFT's own forces, and each saddle's DFT curvature along its path is negative or nearly zero, unless a doubt says otherwise. Forces had an SCF tolerance of 1e-6 eV an atom, which is looser than the default. Each energy had the default, and the program's search for lower electronic states. In a magnetic slab that search keeps the order of the slab's moments.", "r²SCAN+rVV10": "Converged in the same way at its own lattice constant (+0.9%), with a cutoff of 450 eV. PBEsol's points didn't give its barriers, so it had a search of its own, from those paths.", "RPBE": "Converged in the same way at its own lattice constant (+2.3%), with a cutoff of 420 eV. PBEsol's points didn't give its barriers, so it had a search of its own, from those paths.", "search": "The learned potential PET-MAD-S v1.6.0, corrected to this case's 10 PBEsol points, proposed the structures. From 6 unlike places it found 2 sites and traced 1 path between sites, and 4 exchanges with one surface atom, of which DFT followed the lowest if it came within about 0.6 eV of the hops. Every energy here is DFT's, but which sites a saddle joins, and the stability of each point in other directions, rest on that corrected potential. An exchange that DFT didn't follow can still end far below the adatom's lowest site.", "left_out": "The energies have no zero-point or thermal part, and no spin–orbit coupling. The cell is neutral, and the surface has no defects but those named."}, "known_errors": ["No measurement on a strained, capped, alloyed or partly covered metal was compared. Against 87 measured barriers on flat faces, mostly of metals, r²SCAN+rVV10's median error is 26% (0.08 eV), more often too high than too low, which misses our mark of 20%. Between cases that share an adatom or a substrate and differ by over 0.1 eV, it has the right order in 169 of 186 pairs, with a mean error of 47% of the mean difference. The measurements have errors too, and those of different laboratories sometimes differ severalfold. On the 67 that all three have, the median errors are 25% in r²SCAN+rVV10, 26% in PBEsol and 19% in RPBE.", "Against 26 measured adsorption energies of metal atoms, nearly all on metals, r²SCAN+rVV10's median error is 26% (0.53 eV; always guessing the measured median gives 15%), and it binds too strongly in 21. That misses our mark of 10%.", "A harder search from other starts, begun on another potential, was made for 24 random cases of this sort. It changed none of 31 barriers by over 0.03 eV, and 2 more had a value in only one of the searches. Rearranged structures are only met by chance, and it met one over 0.1 eV below the usual search's lowest in 1 of those cases. In one its lowest site was 1.6 eV (20%) higher.", "In 15 random cases on flat metals, two more layers with a finer k-mesh and more vacuum changed barriers by a mean of 0.01 eV (2% of their mean size) and at most 0.03 eV, and adsorption energies by a mean of 0.04 eV (1% or less of their mean size) and at most 0.14 eV. In 1 case the larger cell gave no barrier. In one more the two cells' lowest sites were unlike structures, 2.8 eV apart.", "In 11 random cases on flat metals, a wider cell changed barriers by a mean of 0.01 eV (3% of their mean size) and at most 0.07 eV, and adsorption energies by a mean of 0.04 eV (1% of their mean size) and at most 0.11 eV. In one more the two cells' lowest sites were unlike structures, 1.1 eV apart."], "meanings": "An adsorption energy is from the clean slab and the free atom, and is negative where the atom binds. A barrier for hopping is the highest saddle on the lowest route that was found from the adatom's lowest site to a copy of it, less that site's energy. A structure counts as rearranged, and not as a site, if an atom of the slab has left its place, or if the adatom lies over 2 Å below where it would touch the slab from above (by covalent radii).", "energies_eV": {"barrier for hopping, in the easiest direction": {"PBEsol": 0.037, "r²SCAN+rVV10": 0.065, "RPBE": 0.035}, "adsorption energy": {"PBEsol": -3.839, "r²SCAN+rVV10": -3.588, "RPBE": -3.002}}, "agreement_between_methods": ["The barrier for hopping spans 0.030 eV among these 3 methods, or 66% of their mean size.", "The adsorption energy spans 0.837 eV among these 3 methods, or 24% of their mean size.", "They agree on the sign of each energy that more than one of them gives."], "rates_per_second": {"about": "At 25, 100, 250 and 400 °C, for crossing one copy of that saddle from the site that its barrier counts from, by transition-state theory with no tunnelling or recrossing. Every method takes PBEsol's prefactors, which treat the adatom alone, on a held slab, as a quantum harmonic oscillator. The prefactors haven't been checked against measurements, and an error of 0.1 eV in a barrier changes a rate 49-fold at 25 °C and 5.6-fold at 400 °C.", "hopping, in the easiest direction": {"prefactor": "2.2e12, 2.2e12, 2.2e12, 2.2e12 (from vibrations of 2.4, 2.4 and 4.9 THz at the site, and 2.7 and 4.9 THz across the saddle)", "note": "The barrier is under 3 kT from 25 °C in PBEsol, r²SCAN+rVV10 and RPBE. The motion is then no longer by separate hops, and the rate is only a scale.", "PBEsol": "5.1e11, 6.8e11, 9.5e11, 1.1e12", "r²SCAN+rVV10": "1.7e11, 2.9e11, 5.1e11, 7.0e11", "RPBE": "5.5e11, 7.3e11, 9.9e11, 1.2e12", "fastest_over_slowest": "3.2, 2.5, 1.9, 1.7"}}, "routes_in_PBEsol": {"barrier for hopping, in the easiest direction": "Routes of this height span the whole plane. On the corrected potential one of them has 2 moves, of 1.7 and 1.7 Å, and advances by (1.5, -2.6) Å."}, "sites_and_saddles_in_PBEsol": {"lowest site": {"place": "an fcc hollow (above no atom of the second layer)", "nearest_neighbours_A": "3 Ti at 2.52", "height_over_the_clean_slab's_outermost_atom_A": 1.78, "most_displaced_atom_of_the_slab": "Ti, by 0.09 Å", "adatom's_Hirshfeld_moment_muB_along_the_top_layer's": 0.03, "change_in_the_work_function_eV": -0.04, "atoms_around_the_adatom_A": "Cu 0.00 0.00 0.00; Ti 1.50 0.86 -1.83; Ti -1.52 0.86 -1.82; Ti -0.01 -1.75 -1.82; Ti -0.01 3.38 -1.72; Ti 2.93 -1.71 -1.72; Ti -2.96 -1.71 -1.72"}, "saddle of the hop": {"energy_over_the_lowest_site_eV": 0.037, "place": "0.2 Å from an hcp hollow (above an atom of the second layer)", "nearest_neighbours_A": "1 Ti at 2.49, 1 Ti at 2.50, 1 Ti at 2.59", "height_over_the_clean_slab's_outermost_atom_A": 1.79, "most_displaced_atom_of_the_slab": "Ti, by 0.09 Å", "adatom's_Hirshfeld_moment_muB_along_the_top_layer's": 0.03, "change_in_the_work_function_eV": -0.03, "adatom's_rough_share_of_the_motion_along_the_path": 0.67, "atoms_around_the_adatom_A": "Cu 0.00 0.00 0.00; Ti 0.19 1.61 -1.88; Ti -1.32 -1.02 -1.86; Ti 1.62 -0.97 -1.77; Ti -2.77 1.57 -1.71; Ti 3.16 1.59 -1.74; Ti 0.19 -0.15 -3.95; Ti 0.17 -3.59 -1.75"}}, "in_the_other_searches": {"r²SCAN+rVV10": {"lowest site": {"place": "an fcc hollow (above no atom of the second layer)", "nearest_neighbours_A": "3 Ti at 2.54", "size_of_the_adatom's_moment_muB": 0.25}, "saddle of the easiest hop": {"place": "a bridge", "nearest_neighbours_A": "2 Ti at 2.45, 1 Ti at 2.92", "size_of_the_adatom's_moment_muB": 0.21}}, "RPBE": {"lowest site": {"place": "an fcc hollow (above no atom of the second layer)", "nearest_neighbours_A": "1 Ti at 2.60, 2 Ti at 2.61", "size_of_the_adatom's_moment_muB": 0.13}, "saddle of the easiest hop": {"place": "a bridge", "nearest_neighbours_A": "2 Ti at 2.52", "size_of_the_adatom's_moment_muB": 0.11}}}, "clean_surface": {"work_function_eV": {"PBEsol": 4.32, "r²SCAN+rVV10": 3.99, "RPBE": 3.9}, "top_layer's_d_band_centre_from_the_Fermi_level_eV": {"PBEsol": {"Ti": 1.0}}, "largest_Hirshfeld_moment_of_an_atom_muB": {"PBEsol": 0.96, "r²SCAN+rVV10": 1.79, "RPBE": 1.29}}, "free_atom": {"moment_muB": {"PBEsol": 1.0, "r²SCAN+rVV10": 1.0, "RPBE": 1.0}}, "run_times": ["r²SCAN+rVV10 relaxation of a bulk metal in the DFT code (2 atoms): 12 s on 8 vCPUs (AMD EPYC).", "r²SCAN+rVV10 relaxation of a clean slab (64 atoms): 1,279 s on 16 vCPUs (AMD EPYC).", "PBEsol relaxation of a bulk metal in the DFT code (2 atoms): 9 s on 8 vCPUs (AMD EPYC).", "PBEsol relaxation of a clean slab, 2 runs (64 atoms): 198 to 761 s each on 16 vCPUs (Intel Xeon).", "search for sites and paths on the learned potential PET-MAD-S v1.6.0 (65 atoms): 234 s on 8 vCPUs (AMD EPYC).", "PBEsol single points that steer the search in the DFT code, 3 runs (65 atoms): 184 to 292 s each on 16 vCPUs (AMD EPYC, Intel Xeon).", "search for sites and paths on the learned potential PET-MAD-S v1.6.0, corrected to the DFT points so far, 8 runs (65 atoms): 69 to 513 s each on 8 vCPUs (AMD EPYC, Intel Xeon).", "PBEsol points that settle a minimum, and its search for lower states, in the DFT code, 2 runs (65 atoms): 394 to 486 s each on 16 vCPUs (AMD EPYC, Intel Xeon).", "PBEsol points that settle a saddle, and its search for lower states, in the DFT code (65 atoms): 520 s on 16 vCPUs (AMD EPYC 9R45).", "PBEsol single point of a clean slab, with the search for lower states, in the DFT code (64 atoms): 984 s on 16 vCPUs (AMD EPYC 9755).", "PBEsol states of a free atom in the DFT code (1 atoms): 11 s on 8 vCPUs (AMD EPYC).", "PBEsol single points for the adatom's vibrations in the DFT code, 2 runs (65 atoms): 453 to 730 s each on 16 vCPUs (Intel Xeon).", "r²SCAN+rVV10 single point of a clean slab, with the search for lower states, in the DFT code (64 atoms): 463 s on 16 vCPUs (AMD EPYC).", "r²SCAN+rVV10 states of a free atom in the DFT code (1 atoms): 31 s on 8 vCPUs (AMD EPYC).", "r²SCAN+rVV10 points that settle a minimum, and its search for lower states, in the DFT code, 2 runs (65 atoms): 564 to 665 s each on 16 vCPUs (AMD EPYC).", "r²SCAN+rVV10 points that settle a saddle, and its search for lower states, in the DFT code (65 atoms): 1,066 s on 16 vCPUs (Intel Xeon).", "r²SCAN+rVV10 single points that steer the search in the DFT code (65 atoms): 212 s on 16 vCPUs (Intel Xeon).", "RPBE relaxation of a bulk metal in the DFT code (2 atoms): 9 s on 8 vCPUs (AMD EPYC).", "RPBE relaxation of a clean slab, 2 runs (64 atoms): 195 to 349 s each on 16 vCPUs (AMD EPYC, AMD EPYC 9755).", "RPBE single point of a clean slab, with the search for lower states, in the DFT code (64 atoms): 366 s on 16 vCPUs (AMD EPYC).", "RPBE states of a free atom in the DFT code (1 atoms): 11 s on 8 vCPUs (AMD EPYC).", "RPBE points that settle a minimum, and its search for lower states, in the DFT code, 2 runs (65 atoms): 302 to 682 s each on 16 vCPUs (AMD EPYC, AMD EPYC 9755).", "RPBE points that settle a saddle, and its search for lower states, in the DFT code (65 atoms): 961 s on 16 vCPUs (Intel Xeon).", "RPBE single points that steer the search in the DFT code (65 atoms): 81 s on 16 vCPUs (AMD EPYC)."]}